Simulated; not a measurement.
{"formula": "MgRh4Zn2Sn", "space_group": "P4/mmm", "property": "relaxed structure and formation energy", "method": {"name": "r²SCAN", "program": "dft", "known_error": "On alloys and other crystals with few anions or none in our tests, it missed measured formation enthalpies by 0.05 eV per atom and volumes by 1.5% on average. Its competing phases and elements may have used any of our builds. Put on one zero, their energies agreed within 0.13 meV per atom in nine of ten, but about one magnetic run in fifty ended in another state."}, "notes": ["A learned potential took the relaxation's first steps, and DFT finished it. No distortion of lower symmetry was looked for, except any that an order of spins or orbitals brings, so the crystal may be unstable against one.", "The values with spin–orbit coupling rest on a further run, with no atom moved. All the others leave it out.", "The hull is built from a list of measured and predicted phases of these elements, in the same method. Most of those were relaxed by a learned potential and then loosely by DFT, which in a few left the potential's cell as it was.", "In our tests the cohesive energies of 22 transition metals missed by 0.4 eV per atom on average, and a compound carries its elements' errors in proportion.", "The states at the Fermi level are averaged over about 0.1 eV.", "A label such as Zn1 counts that element's sites, in the structure's order.", "Our list of phases has no other structure of this formula, so none was compared.", "r²SCAN puts grey tin, the reference for Sn, about 0.1 eV per atom too far below white tin, the metal (against the real difference in Mehl et al., arXiv:2010.07168). So a metal's formation energy can be about 0.1 eV too high for each Sn atom, as our fit to measured intermetallics also finds, with a wide scatter. That changes its energy above the hull only where elemental Sn is a competing phase."], "structure": {"cell": {"a": 4.339, "c": 6.118}, "sites": [["Mg", "1a", 0, 0, 0], ["Rh", "4i", 0, 0.5, 0.2499], ["Zn", "1b", 0, 0, 0.5], ["Zn", "1c", 0.5, 0.5, 0], ["Sn", "1d", 0.5, 0.5, 0.5]], "relaxed_in": "r²SCAN", "before_relaxation": {"source": "a calculated one from the Open Quantum Materials Database", "space_group": "P4/mmm", "cell": {"a": 4.385, "c": 6.191}, "sites": [["Mg", "1a", 0, 0, 0], ["Rh", "4i", 0, 0.5, 0.249], ["Zn", "1b", 0, 0, 0.5], ["Zn", "1c", 0.5, 0.5, 0], ["Sn", "1d", 0.5, 0.5, 0.5]]}}, "values": {"formation_energy_eV_per_atom": -0.555, "energy_above_hull_meV_per_atom": 13, "cohesive_energy_eV_per_atom": 4.26, "band_gap_eV": 0.0, "states_at_fermi_level_per_eV_per_atom": 0.3, "unenhanced_sommerfeld_coefficient_mJ_per_K2_per_mol_of_atoms": 0.71, "density_g_per_cm3": 9.88, "volume_Å3_per_atom": 14.4, "magnetic_order": "none", "formation_energy_with_spin_orbit_eV_per_atom": -0.552, "band_gap_with_spin_orbit_eV": 0.0, "states_at_fermi_level_with_spin_orbit_per_eV_per_atom": 0.3, "dimensions_of_bonding": 3, "is_polar": false, "nearest_neighbours_Å": {"Mg–Rh": 2.65, "Rh–Zn": 2.65, "Rh–Sn": 2.66}, "neighbours": {"Mg": "8 Rh at 2.65 Å and 6 Zn (2 at 3.06 and 4 at 3.07 Å)", "Rh": "2 Mg at 2.65 Å, 4 Zn (2 at 2.65 and 2 at 2.66 Å), 2 Sn at 2.66 Å and 6 Rh (2 at 3.06 and 4 at 3.07 Å)", "Zn1": "8 Rh at 2.66 Å, 2 Mg at 3.06 Å and 4 Sn at 3.07 Å", "Zn2": "8 Rh at 2.65 Å, 2 Sn at 3.06 Å and 4 Mg at 3.07 Å", "Sn": "8 Rh at 2.66 Å and 6 Zn (2 at 3.06 and 4 at 3.07 Å)"}, "lowest_mixture_of_other_formulas": [{"formula": "Mg2Rh3Sn", "space_group": "P-3m1", "share_of_atoms": 0.375, "formation_energy_eV_per_atom": -0.664, "structure_is_from": "OQMD"}, {"formula": "Rh6Zn5Sn", "space_group": "Cmmm", "share_of_atoms": 0.375, "formation_energy_eV_per_atom": -0.501, "structure_is_from": "Alexandria"}, {"formula": "Rh4Zn3Sn", "space_group": "P4/mmm", "share_of_atoms": 0.25, "formation_energy_eV_per_atom": -0.525, "structure_is_from": "OQMD"}], "energy_above_that_mixture_meV_per_atom": 13}, "notes_on_the_results": {"notes": ["The formation energy is relative to hcp Mg, fcc Rh, hcp Zn and grey Sn.", "No lower state came from starting with parallel spins."]}, "run_times": {"relaxation_and_ground_state": ["The learned potential PET-MAD, first guess at the structure, which DFT may not use (8 atoms): 12 s on 4 vCPUs (AMD EPYC).", "r²SCAN single point, 5 runs (8 atoms): from 8 s (256 k-points, light settings) to 12 s (768 k-points) on 4 vCPUs (AMD EPYC), summing to 52 s.", "r²SCAN relaxation (8 atoms, 360 k-points, 4 steps): 16 s on 4 vCPUs (AMD EPYC).", "r²SCAN single point with band energies (8 atoms, 392 k-points, bands at 186 k-points): 18 s on 4 vCPUs (AMD EPYC).", "r²SCAN single point with density of states (8 atoms, 245 k-points, 1,960-point k-mesh for the density of states): 10 s on 4 vCPUs (AMD EPYC).", "r²SCAN+SOC single point with density of states (8 atoms, 245 k-points, 1,960-point k-mesh for the density of states): 17 s on 16 vCPUs (AMD EPYC).", "Together these used 12 vCPU-minutes."]}}